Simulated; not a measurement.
{"formula": "CsTl2NpBr8", "space_group": "P2/m", "property": "relaxed structure and formation energy", "method": {"name": "r²SCAN+U (U = 1 eV on Np)", "program": "dft", "known_error": "On 18 oxides and halides of Np and Pu in our tests, each left out of the fit of its elements' energies, it missed measured formation enthalpies by 0.04 eV per atom on average, but, partly against estimated enthalpies, it put some halides 0.05 to 0.27 too low."}, "notes": ["A learned potential took the relaxation's first steps, and DFT finished it. No distortion of lower symmetry was looked for, except any that an order of spins or orbitals brings, so the crystal may be unstable against one.", "The values with spin–orbit coupling rest on a further run, with no atom moved and the spins started along c. All the others leave it out.", "The hull is built from a list of measured and predicted phases of these elements, in the same method. Most of those were relaxed by a learned potential and then loosely by DFT, which in a few left the potential's cell as it was.", "The energies of the metals with a U, and of O₂, F₂ and Cl₂, each have a shift that is fitted to measured formation enthalpies.", "In our tests on halides, partly against estimated enthalpies, the method favoured trivalent Np too much, by up to 0.25 eV per atom, which bears on the energy above the hull.", "A label such as Br1 counts that element's sites, in the structure's order.", "The formation energy is relative to bcc Cs, hcp Tl, Np's fitted energy and solid Br₂.", "Our list of phases has no other structure of this formula, so none was compared.", "The moments on neptunium are the spins alone, without the orbital moment, which opposes the spin and is usually as large or larger. The real moments on neptunium, and their order, may be quite different, or they may vanish.", "Neptunium has no stable isotope, so this crystal is radioactive.", "The formation energy isn't corrected for spin–orbit coupling.", "r²SCAN+U can choose the wrong magnetic order, or give one to a crystal that really has none."], "caution": "Some of these results are doubtful; see the notes after them.", "structure": {"cell": {"a": 7.021, "b": 9.893, "c": 7.151, "beta": 91.96}, "sites": [["Cs", "1a", 0, 0, 0], ["Tl", "2l", 0.5, 0.242, 0.5], ["Np", "1b", 0, 0.5, 0], ["Br", "2m", 0.4379, 0, 0.2544], ["Br", "2n", 0.3316, 0.5, 0.2266], ["Br", "4o", 0.1419, 0.3025, 0.7678]], "relaxed_in": "r²SCAN+U (U = 1 eV on Np)", "before_relaxation": {"source": "a calculated one from the Alexandria database", "space_group": "P2/m", "cell": {"a": 6.807, "b": 10.28, "c": 7.955, "beta": 93.81}, "sites": [["Cs", "1a", 0, 0, 0], ["Tl", "2l", 0.5, 0.2232, 0.5], ["Np", "1b", 0, 0.5, 0], ["Br", "2m", 0.4668, 0, 0.2491], ["Br", "2n", 0.3343, 0.5, 0.1968], ["Br", "4o", 0.1398, 0.3136, 0.7985]]}}, "values": {"formation_energy_eV_per_atom": -1.305, "energy_above_hull_meV_per_atom": 126, "band_gap_eV": 0.0, "states_at_fermi_level_per_eV_per_atom": 0.17, "unenhanced_sommerfeld_coefficient_mJ_per_K2_per_mol_of_atoms": 0.41, "density_g_per_cm3": 4.74, "volume_Å3_per_atom": 41.37, "magnetic_order": "ferromagnetic", "kind_of_order_is_decided_in_this_method": false, "net_moment_μB_per_formula_unit": 2.02, "band_gap_with_spin_orbit_eV": 0.0, "states_at_fermi_level_with_spin_orbit_per_eV_per_atom": 0.23, "dimensions_of_bonding": 3, "is_polar": false, "nearest_neighbours_Å": {"Np–Br": 2.77, "Tl–Br": 2.99, "Cs–Br": 3.52}, "neighbours": {"Cs": "8 Br (2 at 3.52, 4 at 3.58 and 2 at 4.40 Å)", "Tl": "6 Br (2 at 2.99, 2 at 3.27 and 2 at 3.40 Å)", "Np": "6 Br (4 at 2.77 and 2 at 2.79 Å) [NpBr₆ octahedron]", "Br1": "2 Tl at 2.99 Å (106° apart) and 2 Cs at 3.52 and 4.40 Å", "Br2": "1 Np at 2.79 Å and 2 Tl at 3.40 Å", "Br3": "1 Np at 2.77 Å, 1 Tl at 3.27 Å and 1 Cs at 3.58 Å"}, "lowest_mixture_of_other_formulas": [{"formula": "Tl2NpBr6", "space_group": "P2_1/c", "share_of_atoms": 0.375, "formation_energy_eV_per_atom": -1.392, "structure_is_from": "Alexandria"}, {"formula": "Cs2NpBr6", "space_group": "Fm-3m", "share_of_atoms": 0.375, "formation_energy_eV_per_atom": -1.923}, {"formula": "TlBr2", "space_group": "Pnna", "share_of_atoms": 0.25, "formation_energy_eV_per_atom": -0.753, "structure_is_from": "the Materials Project"}], "energy_above_that_mixture_meV_per_atom": 126}, "notes_on_the_results": {"notes": ["The states at the Fermi level are averaged over about 0.1 eV. Its bands overlap so little that this average may be what gives it most of them, so they and the Sommerfeld coefficient are only rough.", "Through its 6 Br, Tl shares edges with 2 Tl, and corners with 4 Np. Through its 6 Br, Np shares corners with 8 Tl. That count leaves out Cs.", "The magnetic order is undecided, since the lowest states are too close to rank with confidence.", "The magnetic order is in doubt, since the runs that ranked the orders may have filled the orbitals differently.", "Occupations of the f shells' natural orbitals, out of 1 for each spin, with U = 1 eV on Np: Np, majority 1.00, 0.99 × 2, 0.17, 0.16 × 2, 0.00 and minority 0.10 × 2, 0.09, 0.03 × 3, 0.00. These 5f orbitals are found without spin–orbit coupling, which would mix them, so the real states are combinations of them.", "The electrons with a U may settle in several states, and this is the lowest that a search found in this cell.", "It has no gap, as the valence and conduction bands overlap, by at least 0.04 eV.", "With spin–orbit coupling it has no gap, as the valence and conduction bands, of both spins together, touch. Without it there is none, as they overlap by at least 0.04 eV.", "The crystal comes out as a metal with its U, which suits insulators: a U favours moments, and an order of charges or orbitals that would open a gap can be missed."]}, "run_times": {"relaxation_and_ground_state": ["The learned potential PET-OMat, first guess at the structure, which DFT may not use (12 atoms): 8 s on 4 vCPUs (AMD EPYC).", "r²SCAN+U single point, 11 runs (12 atoms): from 14 s (12 k-points, spin-polarised, light settings) to 94 s (40 k-points, spin-polarised, light settings) on 4 vCPUs (AMD EPYC), summing to 8.2 min.", "r²SCAN+U single point, 14 runs (spin-polarised, light settings): from 19 s (12 atoms, 40 k-points) to 5.2 min (24 atoms, 18 k-points) on 16 vCPUs (Intel Xeon), summing to 23 min.", "r²SCAN+U single point (24 atoms, 96 k-points, spin-polarised): 11 min on 32 vCPUs (AMD EPYC).", "r²SCAN+U search for the lowest filling of the orbitals, 2 runs (12 atoms, 6 k-points, spin-polarised, light settings): 18 to 56 s each on 4 vCPUs (AMD EPYC).", "r²SCAN+U relaxation, 5 runs (spin-polarised): from 3.4 min (12 atoms, 90 k-points, 3 steps) to 13 min (24 atoms, 96 k-points, 3 steps) on 16 vCPUs, summing to 43 min.", "r²SCAN+U relaxation, 2 runs (24 atoms, spin-polarised): 12 min (96 k-points, 2 steps) and 25 min (45 k-points, 12 steps) on 32 vCPUs (AMD EPYC).", "r²SCAN+U single point with band energies, 5 runs (12 atoms, 200 k-points, spin-polarised): from 90 s (bands at 20 k-points) to 3.4 min (bands at 165 k-points) on 16 vCPUs (Intel Xeon), summing to 11 min.", "r²SCAN+U single point with density of states (12 atoms, 45 k-points, 360-point k-mesh for the density of states, spin-polarised): 61 s on 16 vCPUs (Intel Xeon).", "r²SCAN+U+SOC single point with density of states (12 atoms, 45 k-points, 360-point k-mesh for the density of states): 11 min on 16 vCPUs (Intel Xeon).", "r²SCAN+U+SOC single point with band energies (12 atoms, 45 k-points, bands at 17 k-points): 4.5 min on 16 vCPUs (Intel Xeon).", "Together these used 51 vCPU-hours."]}}